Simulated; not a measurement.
{"formula": "Mg3FeO4", "space_group": "Fmmm", "property": "lattice thermal conductivity", "of": {"temperature_K": 300}, "method": {"name": "harmonic phonons by finite displacements in r²SCAN+U", "program": "Our DFT code for the forces and phonopy 4.13 for the interpolation, with our own scripts for the force constants and sums", "known_error": "In our tests of r²SCAN, 11 of 136 crystals with a measured structure had an imaginary mode, and in 7 crystals whose lowest mode was at 20i to 73i cm⁻¹, VASP's lay within 9 cm⁻¹ of it."}, "notes": ["Wavevectors q are in the reciprocal axes of the conventional cell.", "The remaining notes are on the crystal's structure and ground state.", "In our tests on oxides, the gap in r²SCAN with a U missed measured ones by 0.5 eV on average, and was about as often too wide as too narrow.", "r²SCAN+U can choose the wrong magnetic order, or give one to a crystal that really has none.", "With a U, an order of the d orbitals can distort a crystal far more than it really does."], "caution": "Some of these results are doubtful; see the notes after them.", "values": {"conductivity_W_per_m_K": null}, "structure": {"cell": {"a": 5.96, "b": 6.007, "c": 8.554}, "sites": [["Mg", "4a", 0, 0, 0], ["Mg", "8f", 0.25, 0.25, 0.25], ["Fe", "4b", 0, 0, 0.5], ["O", "8e", 0.25, 0.25, 0], ["O", "8i", 0, 0, 0.2418]], "relaxed_in": "r²SCAN+U (U = 2.5 eV on Fe)", "starting_structure": "a calculated one from the Alexandria database"}, "ground_state": {"method": "r²SCAN+U", "program": "our DFT code", "energy_above_hull_meV_per_atom": 14, "magnetic_order": "antiferromagnetic"}, "notes_on_the_results": {"notes": ["No conductivity was calculated, since the Boltzmann equation needs every phonon to be real.", "There are imaginary modes at 3 of the 5 wavevectors that were calculated. The lowest calculated mode is 1905i cm⁻¹ at the zone-boundary point q = (1, 0, 0). It has 99% of its kinetic energy on O. O moves furthest. So the crystal, as calculated, would distort at 0 K. But the noise in the force constants is put at 18.97 eV/Å², far above the usual. With a Hubbard U that can mean that the slightest shifts rearrange the electrons, so that the forces aren't proportional to them. The size of that frequency then means little.", "With a Hubbard U, so large an imaginary mode, beside unusually noisy force constants, probably means that the electrons' calculated state is itself unstable, or nearly so, to an order of charges or orbitals that its cell or symmetry leaves out. It then doesn't show that the real crystal distorts. So none of its frequencies counts as a value.", "Its d or f orbitals are ordered, and how its modes split depends on which of their states the search found.", "The remaining notes are on the crystal's structure and ground state.", "The crystal's structure is within 0.1 Å of space group I4/mmm.", "The crystal's relaxation began in space group I4/mmm with 8 atoms in the primitive cell, and didn't keep that symmetry.", "The lowest calculated mixture of competing phases rests on the fitted energy of Fe, with which that metal's compounds are usually off by 0.1 eV for each of its atoms, and seldom by over 0.3. Alloys and other metal-rich compounds of Fe are left out in r²SCAN+U, and one of them might lower the mixture."]}, "run_times": {"this_property": ["Our DFT code, r²SCAN+U single point (16 atoms, 128 k-points, spin-polarised): 30 s on 4 vCPUs (Intel Xeon).", "Our DFT code, r²SCAN+U single point, 38 runs (spin-polarised): from 17 s (16 atoms, 128 k-points) to 4.1 min (32 atoms, 64 k-points) on 16 vCPUs (Intel Xeon), summing to 44 min.", "Our DFT code, PBEsol+U single point, 5 runs (16 atoms, spin-polarised): from 6 s (36 k-points, light settings) to 22 s (288 k-points) on 4 vCPUs (Intel Xeon), summing to 59 s.", "Our DFT code, PBEsol+U search for the lowest filling of the orbitals, 2 runs (16 atoms, 3×3×3 k-mesh, spin-polarised, light settings): 3 to 18 s each on 4 vCPUs (Intel Xeon).", "Our DFT code, PBEsol+U relaxation (16 atoms, 60 k-points, spin-polarised, 4 steps): 12 s on 4 vCPUs (Intel Xeon).", "Our DFT code, PBEsol+U single point with band energies (16 atoms, 288 k-points, bands at 76 k-points, spin-polarised): 12 s on 16 vCPUs (Intel Xeon).", "Our DFT code, PBEsol+U single point with band energies (16 atoms, 288 k-points, bands at 4 k-points, spin-polarised): 17 s on 4 vCPUs (Intel Xeon).", "Our DFT code, PBEsol+U DFPT permittivity and Born charges with their ground state (16 atoms, 5×5×5 k-mesh, further k-points of its own for the field's response, spin-polarised): 49 s on 16 vCPUs (Intel Xeon).", "phonopy, phonon spectrum and thermal properties from given force constants (8 atoms): 4 s on 4 vCPUs (AMD EPYC).", "phonopy, phonon density of states from given force constants (8 atoms): 3 s on 4 vCPUs (AMD EPYC).", "Together these used 12 vCPU-hours."]}}